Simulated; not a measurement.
{"formula": "Tl3AsS3", "space_group": "R3m", "property": "electric field gradients and quadrupole couplings", "method": {"name": "r²SCAN+rVV10", "program": "dft", "known_error": "In our tests on 74 crystals, 83 quadrupole couplings of various elements lay typically 10% from the measured ones, and within 25% four times in five, though small ones can be far off."}, "notes": ["The gradients are for atoms at rest. Vzz is the tensor's principal value of largest size. A coupling is the size of eQVzz/h, for the isotope's tabulated quadrupole moment Q (Stone, IAEA, INDC(NDS)-0833, 2021).", "Spin–orbit coupling is left out, which can move the gradients at and beside Tl. In our tests it moved some heavy elements' by next to nothing, and Bi's in Bi₂Se₃ by over half.", "We haven't compared a gradient at Tl with measurement, so the known error doesn't cover it.", "The remaining notes are on the crystal's structure and ground state.", "Without spin–orbit coupling, a narrow gap in r²SCAN+rVV10 of a compound of Sb, Te, Hg or Tl can be too wide as well as too narrow."], "values": {"sites": {"Tl": {"Vzz_1e21_V_per_m2": -11.1, "asymmetry": 0.22}, "As": {"Vzz_1e21_V_per_m2": -17.9, "asymmetry": 0.0, "Vzz_axis": "along c", "isotope": "75As", "quadrupole_coupling_size_MHz": 135, "highest_NQR_line_MHz": 67.3}, "S": {"Vzz_1e21_V_per_m2": 13.3, "asymmetry": 0.18, "isotope": "33S", "quadrupole_coupling_size_MHz": 22.3, "highest_NQR_line_MHz": 11.2}}}, "structure": {"cell": {"a": 9.561, "c": 7.005}, "sites": [["Tl", "9b", 0.1289, 0.8711, 0], ["As", "3a", 0, 0, 0.575], ["S", "9b", 0.1227, 0.8773, 0.4344]], "relaxed_in": "r²SCAN+rVV10", "starting_structure": "a measured one from the Crystallography Open Database"}, "ground_state": {"method": "r²SCAN+rVV10", "program": "dft", "energy_above_hull_meV_per_atom": 0, "magnetic_order": "none"}, "notes_on_the_results": {"notes": ["By Löwdin's projections, As's p orbital along the axis of Vzz holds 1.15 electrons, and the two across it 0.83 each on average. These counts move charge from anions to cations, so they compare only between sites with like neighbours, and to about 0.03 electron. In our tests such counts followed large changes of a gradient, but not always those of about 10%."]}, "run_times": {"this_property": ["r²SCAN+rVV10 single point with electric field gradients (7 atoms, 208 k-points): 14 s on 4 vCPUs (AMD EPYC).", "r²SCAN+rVV10 single point (7 atoms, 208 k-points): 14 s on 4 vCPUs (AMD EPYC).", "Together these used 1.9 vCPU-minutes."]}}